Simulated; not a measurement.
{"material": "amorphous Hf₄₆Si₃₆Zr₁₈ oxide", "nominal_atomic_percent": {"Hf": 15.33, "O": 66.67, "Si": 12.0, "Zr": 6.0}, "how_its_cells_were_made": "The learned potential PET-MAD-S 1.6 cooled 6 melts of about 100 atoms (starting temperature 4100 to 4500 K) at 89 to 99 K/ps, with its pressure corrected to DFT's, to 45% of their starting temperature, and then to 300 K in a few ps. VASP, in r²SCAN+rVV10 without spin, then relaxed each glass's atoms and volume at 0 K. Springs kept the hot anions from pairing. So fast a quench leaves more disorder than a real glass has, and the composition may really crystallise or unmix.", "cell": "Number 5 of 6. One cell's values scatter about the glass's.", "atoms_in_the_cell": {"Hf": 15, "O": 66, "Si": 12, "Zr": 6}, "structure": {"method": "A learned potential's quench, last relaxed in r²SCAN+rVV10 by our DFT code.", "cubic_cell_side_angstrom": 10.787, "positions_angstrom": {"Hf": [[1.8, 2.87, 7.07], [5.69, 4.62, 7.11], [9.89, 0.71, 6.53], [5.32, 7.3, 9.6], [5.08, 7.34, 5.58], [2.53, 4.5, 0.0], [7.41, 9.75, 4.58], [8.78, 2.13, 3.48], [8.94, 4.01, 6.53], [1.39, 0.74, 4.04], [8.77, 5.97, 3.83], [8.55, 1.02, 9.61], [5.26, 10.18, 7.91], [2.01, 9.23, 5.87], [1.61, 6.14, 4.65]], "O": [[1.01, 0.16, 6.29], [7.25, 1.5, 0.21], [6.08, 3.77, 0.83], [3.88, 3.68, 6.51], [7.88, 0.91, 5.62], [2.92, 2.28, 10.67], [5.04, 7.61, 3.41], [9.72, 10.56, 8.4], [5.41, 1.04, 6.43], [10.44, 5.42, 8.28], [10.65, 2.83, 6.78], [1.46, 5.0, 6.44], [10.36, 1.41, 4.57], [7.23, 6.16, 2.56], [10.1, 2.13, 10.23], [6.99, 2.29, 2.75], [3.36, 0.07, 5.12], [9.73, 2.86, 1.96], [4.55, 2.37, 4.28], [4.87, 1.54, 1.43], [0.01, 5.5, 3.33], [4.35, 5.33, 10.29], [6.86, 0.63, 8.25], [1.65, 0.09, 10.58], [2.19, 6.39, 0.6], [0.5, 8.79, 0.79], [5.77, 3.66, 8.92], [3.29, 3.82, 1.69], [8.85, 4.34, 10.66], [9.22, 9.65, 5.78], [4.09, 0.21, 9.33], [1.93, 7.15, 2.9], [6.88, 3.15, 6.36], [8.56, 2.11, 7.7], [2.86, 9.55, 1.69], [9.83, 7.05, 10.71], [2.14, 6.7, 8.38], [2.43, 1.4, 2.44], [7.93, 7.62, 4.9], [0.52, 4.44, 0.59], [8.61, 0.02, 3.23], [7.78, 5.18, 7.68], [1.91, 4.18, 8.77], [3.07, 4.83, 4.23], [1.16, 8.99, 8.69], [5.88, 5.6, 5.38], [2.13, 2.53, 5.08], [8.97, 10.07, 0.06], [1.41, 9.56, 4.09], [0.61, 7.7, 5.93], [2.06, 1.45, 8.35], [5.1, 6.56, 7.69], [9.56, 5.83, 5.73], [5.99, 9.08, 6.15], [7.29, 8.82, 2.57], [8.65, 3.91, 4.5], [9.02, 7.81, 8.37], [3.5, 8.14, 10.07], [6.75, 5.88, 10.07], [3.1, 7.43, 5.37], [3.47, 8.94, 7.56], [5.47, 7.56, 0.98], [0.3, 0.02, 2.18], [6.19, 8.9, 9.06], [9.69, 7.61, 2.68], [5.8, 10.78, 4.02]], "Si": [[2.72, 0.94, 9.7], [10.02, 3.39, 0.47], [1.23, 5.46, 7.97], [3.43, 2.23, 1.52], [6.33, 2.23, 1.31], [6.34, 7.49, 2.39], [4.77, 0.85, 4.88], [7.03, 1.6, 6.88], [5.79, 4.53, 10.25], [2.56, 8.23, 8.74], [1.42, 10.12, 1.2], [3.5, 3.44, 4.9]], "Zr": [[0.35, 6.54, 1.57], [8.76, 5.86, 9.42], [9.41, 7.76, 6.39], [9.34, 9.49, 1.98], [3.44, 7.72, 1.66], [10.18, 8.92, 9.63]]}}, "density": {"method": "The volume that VASP's r²SCAN+rVV10 gave after the learned potential's quench.", "known_error": "It was 4% from the measured density (root mean square) in 45 oxide glasses and dense films.", "g_per_cm3": 6.11}, "thermal_conductivity": {"method": "Calculated by the harmonic theory of Allen and Feldman, in r²SCAN+rVV10 without spin, by our plane-wave PAW DFT code. That relaxed the cell's atoms again at its volume, to 0.003 eV/Å, and found its force constants by perturbation theory, at 500 eV and Γ. They were interpolated to 4×4×4 wavevectors, with the long-ranged forces of the Born charges. A mode's diffusivity sums its couplings to the others by the heat flux, and we gave that sum's delta function a Gaussian's standard deviation of 1.3 meV, which is four spacings of the lower half of the modes. The modes have Bose–Einstein statistics, and the structure is frozen at every temperature. Anharmonicity, the long free paths of sound waves, any electrons' heat and a film's interfaces are left out.", "known_error": "It usually reads low, and it failed its check on films. For about 55 bulk oxide glasses at room temperature, it gave a median 0.8 of the measured value, and 0.65 to 1.1 for eight in ten. About a quarter of those were measured as diffusivities, which we multiplied by our own heat capacities. For 19 oxide and nitride films the median was 0.8 too, but that range was 0.5 to 1.6, and it predicted the changes between one laboratory's films no better than assuming none. In–Zn and In–Ga–Zn oxides read 0.45 to 0.75, and no oxide of Hf or Zr could be checked. Other temperatures are nearly unchecked, and the cold values can be much lower still, as Si₃N₄'s was at 100 K.", "at_300_k_w_per_m_k": 0.702, "along_x_y_and_z_at_300_k_w_per_m_k": [0.699, 0.703, 0.704], "by_temperature_w_per_m_k": {"100 K": 0.35, "150 K": 0.478, "200 K": 0.575, "250 K": 0.648, "300 K": 0.702, "400 K": 0.773, "500 K": 0.815, "600 K": 0.841}}, "dielectric_response": {"method": "Perturbation theory in r²SCAN+rVV10 by our DFT code, on a shifted 2×2×2 mesh, with the ions' part from the harmonic modes at Γ. One soft mode can dominate that part in a cell.", "known_error": "These weren't themselves checked against measurements. In 356 oxide cells both constants were a median 2% above those of a method in VASP, whose static constant erred by about 25% against measured oxides. That one was 1.6 to 1.8 times too high for five of nine films with much La or Zr, and only 0.4 to 0.6 of the four highest measured constants, those of Nb₂O₅, SrTa₂O₆, LaLuO₃ and a bismuth borate.", "electronic_dielectric_constant": 3.59, "static_dielectric_constant": 16.3, "mean_born_charges_e": {"Hf": 4.87, "O": -2.19, "Si": 3.59, "Zr": 4.74}}, "run_times": ["r²SCAN+rVV10 relaxation, perturbation theory with a field and Allen–Feldman sums in our DFT code (99 atoms): 607 s on 16 vCPUs (AMD EPYC)."]}